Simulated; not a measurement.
{"formula": "K2Bi8Se13", "space_group": "C2/m", "property": "refractive index and optical absorption", "method": {"name": "r²SCAN+rVV10 by independent particles, moved to HSE06's gap, without excitons, local fields, phonons or spin–orbit coupling", "program": "dft", "known_error": "In our test on PbTe, whose gap spin–orbit coupling nearly closes, this method falsely made it a solar cell of 28% efficiency."}, "notes": ["If p, d or f levels of Bi form a band edge, spin–orbit coupling mixes them, which can brighten a weak or forbidden transition, though not one that parity forbids, and can shrink the spread between polarisations.", "The onsets share the error of HSE06's gap. In our tests on 56 compounds of Tl, Pb or Bi, HSE06 without spin–orbit coupling missed the measured gap by 0.5 eV on average, and was usually too wide.", "Coordinates of k are in the reciprocal axes of the conventional cell.", "The remaining notes are on the crystal's structure and ground state.", "Without spin–orbit coupling, the gap in r²SCAN+rVV10 of a compound of Pb, Bi or Po can be far wider than the real one, as it is in PbTe and Bi₂Te₃.", "With spin–orbit coupling a gap in r²SCAN+rVV10 is usually too narrow, so it needn't be nearer the real one than the gap without."], "caution": "Some of these results are doubtful; see the notes after them.", "values": {"refractive_index_at_long_wavelengths": 3.58, "electronic_permittivity": 12.8, "refractive_index_at_589_nm": 4.83, "refractive_index_at_589_nm_by_polarisation": {"at 11° from c": 4.38, "at 12° from a": 4.69, "along b": 5.37}, "birefringence_at_long_wavelengths": 0.313, "birefringence_at_589_nm": 0.994, "abbe_number": null, "onset_of_direct_absorption_at_1_per_μm_eV": 1.66, "onset_above_band_gap_eV": 0.36, "onset_of_direct_absorption_at_10_per_μm_eV": 2.15, "direct_absorption_at_589_nm_per_μm": 8.6, "efficiency_of_an_ideal_solar_cell_0.5_μm_thick_by_direct_absorption_percent": 23.0}, "structure": {"cell": {"a": 27.205, "b": 4.165, "c": 12.14, "beta": 91.83}, "sites": [["K", "4i", 0.4135, 0, 0.4488], ["Bi", "4i", 0.0751, 0, 0.2057], ["Bi", "4i", 0.1888, 0, 0.9532], ["Bi", "4i", 0.2813, 0, 0.6329], ["Bi", "4i", 0.4411, 0, 0.121], ["Se", "2a", 0, 0, 0], ["Se", "4i", 0.111, 0, 0.7706], ["Se", "4i", 0.1405, 0, 0.3827], ["Se", "4i", 0.2544, 0, 0.1431], ["Se", "4i", 0.2915, 0, 0.4114], ["Se", "4i", 0.3703, 0, 0.929], ["Se", "4i", 0.4819, 0, 0.6975]], "relaxed_in": "r²SCAN+rVV10", "starting_structure": "a calculated one from the Materials Project"}, "ground_state": {"method": "r²SCAN+rVV10", "program": "dft", "energy_above_hull_meV_per_atom": 0, "magnetic_order": "none"}, "notes_on_the_results": {"notes": ["Spin–orbit coupling takes much of HSE06's gap, so this spectrum, which lacks it, may be far from the real one.", "Every transition is moved up by 0.24 eV, which makes the least direct gap 1.47 eV, as in HSE06. The band gap in HSE06 is 1.30 eV, and without phonons nothing is absorbed between the two.", "The transition across r²SCAN+rVV10's least direct gap, at a point near k = (0.89, 0, 0.06), is weak: its Kane energy 2|p|²/m is 0.19 eV, as a mean over polarisations. The first transition at that point whose mean Kane energy is 1 eV or more lies 0.51 eV higher.", "Some polarisation reaches 1 per μm at 1.52 eV, and at 1.78 eV all of them do, a spread of 0.26 eV. The first polarisation lies at 33° from c and the last at 45° from c, 78° apart.", "Up to 8 eV, the mean ε₂, smoothed by 0.1 eV, has a peak of 27 at 3.0 eV.", "Light of 589 nm lies above the direct gap, so the index there is the real part of a complex one, which we haven't tested and which can change fast with the wavelength. The mean index rises by 0.6948 from 656 to 486 nm, for an Abbe number of 5.5, which doesn't count, since the crystal absorbs at or near those wavelengths.", "Sunlight (AM1.5G) offers 35.9 mA/cm² above the band gap of 1.30 eV, of which a film 500 nm thick on a mirror, with no reflection at its front, absorbs 25.1 by direct transitions. With only the radiative loss of a perfect absorber with that gap, a film's efficiency would be 23.0%.", "Spin–orbit coupling, which is left out, narrows the least direct gap by 0.63 eV, and may move the onsets by as much. The absorption at 589 nm could then be much stronger. A solar cell's efficiency could be far from this one.", "The remaining notes are on the crystal's structure and ground state.", "Learned potentials relaxed some other structures of this formula and put them higher, and DFT didn't calculate them, so one may still be lower.", "The ground state's band edges weren't searched for again with spin–orbit coupling, so its gap with that may be too wide."]}, "run_times": {"this_property": ["HSE06 single point with band energies (23 atoms, 20 k-points, bands at 8 k-points): 96 s on 32 vCPUs (Intel Xeon).", "r²SCAN+rVV10 single point with independent-particle optics, 2 runs (23 atoms, 40 k-points): 44 s (1 k-point for the optics, 37 empty bands) and 11 min (120 empty bands, k·p interpolation between the k-points) on 16 vCPUs (AMD EPYC).", "Together these used 4.1 vCPU-hours."]}}